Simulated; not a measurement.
{"formula": "Ag2ZnSnS4", "space_group": "I-42m", "property": "band gap's change with temperature", "method": {"name": "the non-adiabatic theory of Allen, Heine and Cardona, with r²SCAN's electrons and harmonic phonons from displaced atoms in a supercell, and a learned potential's thermal expansion", "program": "VASP 6.6.1, with our DFT code for the Born charges, the electronic permittivity and the expansion's effect on the gap; UPET 0.3.1 for the learned potentials; phonopy 4.13.0 to test the phonons; and our own scripts for the force constants, the longest polar waves, Fröhlich's estimate and the expansion", "known_error": "In our tests on tetrahedral group IV, III–V and II–VI semiconductors, 12 slopes near 300 K were typically 12% off measurement, mostly too gentle, and 15 zero-point shifts 40% off (most against the values in Miglio et al., arXiv:2011.12765), mostly too large in size, but other crystals may err far more: in LiH the method missed nearly all of the gap's measured fall from 0 to 300 K."}, "notes": ["Each shift, and each change of the cell, is from the static crystal, whose atoms are at rest. A band edge's shift is positive upward in energy. The edges' wave vectors are the ground state's, and a real or warm crystal may order its valleys otherwise. Excitons, spin–orbit coupling and the phonons' anharmonicity are left out.", "The thermal expansion is by the quasi-harmonic approximation to first order, in the learned potential PET-OMAD, on a structure that the potential relaxed and DFT didn't. Its strains are put on the cell that is given, and DFT gives their effect on the gap.", "Such potentials' expansions are typically 10 to 20% off measurement, and sometimes far more, and they often err on which axis expands more.", "The phonons were calculated in one supercell, of 64 atoms and with one wave vector for its electrons, and interpolated to a mesh of 16×16×16, with a correction for longer polar waves.", "The interpolation has the atoms' dipoles but not their quadrupoles, which overstates the piezoelectric coupling to sound, and can steepen the gap's fall by a few hundredths of a meV/K.", "Fröhlich's binding, αħω, is what the field of the polar phonons alone would give a carrier at its band edge, and is only for comparison. Its mass is the square of the mean of √m over directions and over the edge's bands, a polar phonon's energy from the edge.", "The gap at 300 K is the ground state's gap without spin–orbit coupling plus the shift, so it has that gap's error.", "The remaining notes are on the crystal's structure and ground state.", "A real form can lie above another if it is made at high pressure or temperature. DFT can also misrank two forms, as r²SCAN puts rutile above anatase, and hcp Co above bcc.", "r²SCAN puts Cu's and Ag's filled d levels too high, so such a compound's gap is typically 0.6 to 1.1 eV too narrow, and can close."], "caution": "Some of these results are doubtful; see the notes after them.", "structure": {"cell": {"a": 5.482, "c": 12.202}, "sites": [["Ag", "4d", 0, 0.5, 0.25], ["Zn", "2a", 0, 0, 0], ["Sn", "2b", 0, 0, 0.5], ["S", "8i", 0.2442, 0.2442, 0.1145]], "relaxed_in": "r²SCAN", "starting_structure": "a calculated one from the Materials Project"}, "values": {"slope_at_300_K_meV_per_K": -0.03, "zero_point_shift_meV": -72, "shift_at_300_K_meV": -51, "change_from_0_to_300_K_meV": 21, "band_gap_at_300_K_in_r²SCAN_eV": 0.62, "by_vibrations_at_a_fixed_lattice": {"slope_at_300_K_meV_per_K": -0.02, "zero_point_shift_meV": -66, "shift_at_300_K_meV": -47}, "by_thermal_expansion": {"slope_at_300_K_meV_per_K": 0.0, "zero_point_shift_meV": -7, "shift_at_300_K_meV": -4}, "valence_edge_at_a_fixed_lattice": {"at": "Γ", "slope_at_300_K_meV_per_K": -0.02, "zero_point_shift_meV": 32, "shift_at_300_K_meV": 16}, "conduction_edge_at_a_fixed_lattice": {"at": "Γ", "slope_at_300_K_meV_per_K": -0.04, "zero_point_shift_meV": -33, "shift_at_300_K_meV": -31}, "frohlich_coupling": {"hole": 0.75, "electron": 0.34}, "frohlich_binding_meV": {"hole": 25, "electron": 11}, "frohlich_mass_m_e": {"hole": 0.71, "electron": 0.15}, "mean_electronic_permittivity": 6.9, "mean_static_permittivity": 9.8, "mean_polar_phonon_meV": 34, "mean_phonon_meV": 22, "rms_displacement_along_one_axis_pm": {"S": {"0 K": 5.4, "300 K": 12.1}, "Zn": {"0 K": 5.1, "300 K": 12.5}, "Ag": {"0 K": 5.8, "300 K": 19.0}, "Sn": {"0 K": 4.0, "300 K": 10.5}}, "volume_change_in_a_learned_potential_percent": {"0 K": 0.53, "300 K": 0.76}, "axes_change_at_300_K_in_a_learned_potential_percent": {"a": -0.06, "c": 0.88}}, "ground_state": {"method": "r²SCAN", "program": "our DFT code", "energy_above_hull_meV_per_atom": 20, "band_gap_eV": 0.67, "band_gap_with_spin_orbit_eV": 0.65, "magnetic_order": "none"}, "notes_on_the_results": {"notes": ["A second learned potential, PET-MAD, gives its own expansion, likewise of a structure that it relaxed, which moves the gap by −7 meV at 0 K and −8 meV at 300 K, with a slope of −0.017 meV/K.", "Halving that mesh moves the shifts at 0 and 300 K by 10 and 3 meV, and the slope by 0.03 meV/K.", "Ag moves so far that anharmonicity, which is left out, probably matters at 300 K.", "In VASP's runs for the vibrations, the gap between the wave vectors of the ground state's edges is 0.67 eV before any shift.", "The real gap of some compounds of Ag or divalent Sn widens with warming. If this is such a crystal, even the slope's sign may be wrong. After our tests, and with our DFT code, this method gave PbTe +0.03 meV/K in all and −0.08 at a fixed lattice, against a measured +0.3 to +0.5 (quoted in arXiv:1809.02643).", "The remaining notes are on the crystal's structure and ground state.", "The crystal lies 20 meV per atom above another structure of this formula, one from Alexandria in space group I-4."]}, "run_times": {"this_property": ["Our DFT code, r²SCAN single point, 8 runs (8 atoms, 200 k-points): 11 to 12 s each on 4 vCPUs (AMD EPYC), summing to 90 s.", "Our DFT code, r²SCAN DFPT permittivity and Born charges with their ground state (8 atoms, 200 k-points, 600-point k-mesh for the density and further k-points of its own for the field's response): 2.7 min on 4 vCPUs (AMD EPYC 9R45).", "The learned potential PET-OMAD, relaxation, and quasi-harmonic phonons in supercells (8-atom unit cell): 2.1 min on 4 vCPUs (AMD EPYC).", "Our DFT code, r²SCAN single point with band energies, 7 runs (8 atoms, 147 k-points, bands at 40 k-points): 14 to 16 s each on 4 vCPUs (AMD EPYC), summing to 1.7 min.", "The learned potential PET-MAD, relaxation, and quasi-harmonic phonons in supercells (8-atom unit cell): 3.1 min on 4 vCPUs (AMD EPYC)."]}}